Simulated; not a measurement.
{"formula": "SrCu3S3", "space_group": "R-3", "property": "band gap", "method": {"name": "HSE06, without phonons or spin–orbit coupling", "program": "dft", "known_error": "In our tests HSE06 closed several narrow gaps, of up to 0.3 eV, and an optical one of 0.75 eV. A zero can also be false where the real crystal has a lower symmetry."}, "notes": ["The calculation keeps the crystal's symmetry, so it could miss a gap that needs orbitals or charges to order, or atoms to pair."], "structure": {"cell": {"a": 6.661, "c": 20.923}, "sites": [["Sr", "6c", 0, 0, 0.1666], ["Cu", "18f", 0.0001, 0.3327, 0.9575], ["S", "18f", 0.0006, 0.3326, 0.4065]], "relaxed_in": "r²SCAN", "starting_structure": "a calculated one from the Alexandria database"}, "values": {"band_gap_eV": 0.0}, "ground_state": {"method": "r²SCAN", "program": "dft", "energy_above_hull_meV_per_atom": 39, "band_gap_eV": 0.0, "magnetic_order": "none"}, "run_times": {"this_property": ["HSE06 single point with band energies (14 atoms, 4×4×4 k-mesh, bands at 4 k-points): 56 s on 16 vCPUs (AMD EPYC).", "HSE06 single point (14 atoms, 4×4×4 k-mesh): 29 s on 16 vCPUs (AMD EPYC).", "Together these used 23 vCPU-minutes."]}}